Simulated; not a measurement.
{"formula": "NiCu12Au3", "space_group": "P4/mmm", "property": "Mössbauer parameters", "of": {"nucleus": "197Au"}, "method": {"name": "r²SCAN", "program": "dft", "known_error": "Those of linear gold(I) were 11 to 38% too small, and those of square-planar gold(III) up to 1.9 mm/s off, most of all where the measured one is near zero."}, "notes": ["Spin–orbit coupling is left out, which can move the gradients at and beside Au. In our tests it moved some heavy elements' by next to nothing, and Bi's in Bi₂Se₃ by over half.", "The line was fitted to shifts from −1.47 to +2.45 mm/s, so one outside that range may be further off."], "caution": "Some of these results are doubtful; see the notes after them.", "values": {"sites": {"Au1": {"isomer_shift_mm_per_s": null, "quadrupole_splitting_mm_per_s": -0.06}, "Au2": {"isomer_shift_mm_per_s": null, "quadrupole_splitting_mm_per_s": -0.1, "Vzz_1e21_V_per_m2": -0.96, "asymmetry": 0, "Vzz_axis": "along c"}}}, "structure": {"cell": {"a": 3.705, "c": 14.623}, "sites": [["Ni", "1a", 0, 0, 0], ["Cu", "1c", 0.5, 0.5, 0], ["Cu", "1d", 0.5, 0.5, 0.5], ["Cu", "2h", 0.5, 0.5, 0.2416], ["Cu", "4i", 0, 0.5, 0.1133], ["Cu", "4i", 0, 0.5, 0.3711], ["Au", "1b", 0, 0, 0.5], ["Au", "2g", 0, 0, 0.2424]], "relaxed_in": "r²SCAN", "starting_structure": "a calculated one from the Alexandria database"}, "ground_state": {"method": "r²SCAN", "program": "dft", "energy_above_hull_meV_per_atom": 6, "magnetic_order": "none"}, "notes_on_the_results": {"notes": ["The parameters are for atoms at rest. Velocities are for the γ ray of 77.3 keV. The splitting has the sign of eQVzz, for the ground level's tabulated quadrupole moment Q of +547 mb (Stone, IAEA, INDC(NDS)-0833, 2021). A site's number counts its element's sites in the structure's order.", "At Au1 the isomer shift comes out as +2.69 mm/s.", "At Au1, a coarser mesh of k-points changes the quadrupole splitting by 0.02 mm/s.", "So its gradient, in 10²¹ V/m², isn't given as a value: Vzz = −0.60 along c and η = 0.", "At Au2 the isomer shift comes out as +2.65 mm/s.", "At Au2, a coarser mesh of k-points changes the quadrupole splitting by 0.02 mm/s.", "By Löwdin's projections in the DFT code, Au1's d orbitals hold 9.73 electrons, and dxy + dx²−y² − (dxz + dyz)/2 − dz² is 0.00, with z along the axis of Vzz; Au2's d orbitals hold 9.73 electrons, and dxy + dx²−y² − (dxz + dyz)/2 − dz² is 0.00, with z along the axis of Vzz. These counts move charge from anions to cations, so they compare only between sites with like neighbours, and to about 0.03 electron. A positive imbalance makes Vzz more positive, but uneven p orbitals, which aren't counted, often outweigh it.", "The isomer shift is against a source in Pt, from the density at the nucleus by a straight line that is fitted to the measured shifts of 12 sites. It misses those by nearly a fifth of their range, so the shift isn't given as a value."]}, "run_times": {"this_property": ["r²SCAN single point with electric field gradients (16 atoms, 864 k-points): 94 s on 4 vCPUs (Intel Xeon).", "r²SCAN single point with electric field gradients on a coarser k-mesh as a check (16 atoms, 484 k-points): 1.8 min on 4 vCPUs (Intel Xeon).", "r²SCAN single point (16 atoms, 1,014 k-points): 57 s on 16 vCPUs (Intel Xeon).", "Together these used 29 vCPU-minutes."]}}